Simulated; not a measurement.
{"formula": "Cu2PdIn", "space_group": "F-43m", "property": "plasma frequency and Fermi velocity", "method": {"name": "r²SCAN", "program": "The DFT code and BoltzTraP2 26.3.1", "known_error": "In our tests on 28 metals, its plasma frequencies missed the measured ones by 13% in the median and were mostly too high, most of all in the magnets Fe and FeSn, at 1.7 and 2.6 times the measured."}, "notes": ["BoltzTraP2 interpolated the bands from 120 irreducible k-points. The sums over the Fermi surface are at 300 K, without spin–orbit coupling. The plasma frequency is Drude's, unscreened. All electrons are taken to have one mean free path λ, which isn't calculated. Correlations that make electrons heavier are left out."], "structure": {"cell": {"a": 6.167}, "sites": [["Cu", "4a", 0, 0, 0], ["Cu", "4c", 0.25, 0.25, 0.25], ["Pd", "4b", 0.5, 0.5, 0.5], ["In", "4d", 0.75, 0.75, 0.75]], "relaxed_in": "r²SCAN", "starting_structure": "a calculated one from the Open Quantum Materials Database"}, "values": {"plasma_frequency_eV": 8.67, "rms_fermi_velocity_1e5_m_per_s": 11.6, "resistivity_times_mean_free_path_1e-16_ohm_m2": 7.59}, "ground_state": {"method": "r²SCAN", "program": "dft", "energy_above_hull_meV_per_atom": 99, "magnetic_order": "none"}, "notes_on_the_results": {"notes": ["On their own k-mesh, these sums have 0.31 states per eV and atom at the Fermi level."]}, "run_times": {"this_property": ["r²SCAN single point with band energies, 3 runs (4 atoms, 9×9×9 k-mesh): from 8 s (bands at 56 k-points) to 24 s (bands at 320 k-points) on 4 vCPUs (Intel Xeon), summing to 42 s.", "BoltzTraP2, band interpolation and Boltzmann transport, 2 runs (4 atoms, 3 bands): 11 s (120 irreducible k-points) and 16 s (56 irreducible k-points) on 4 vCPUs (Intel Xeon).", "Together these used 4.6 vCPU-minutes."]}}